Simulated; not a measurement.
{"formula": "MgBeSn2P4", "space_group": "I-4", "property": "band gap", "method": {"name": "HSE06, without phonons or spin–orbit coupling, but for the values that name the coupling", "program": "dft", "known_error": "In our tests on 150 semiconductors to which it gave 1 to 4 eV, HSE06 missed the measured gap by 0.3 eV on average, and was up to about 1 eV too narrow in ionic ones."}, "notes": ["The change that spin–orbit coupling makes to the gap is from HSE06 made self-consistent with it.", "Coordinates of k are in the reciprocal axes of the conventional cell."], "structure": {"cell": {"a": 5.613, "c": 11.34}, "sites": [["Mg", "2a", 0, 0, 0], ["Be", "2c", 0, 0.5, 0.25], ["Sn", "2b", 0, 0, 0.5], ["Sn", "2d", 0, 0.5, 0.75], ["P", "8g", 0.2251, 0.2739, 0.1346]], "relaxed_in": "r²SCAN", "starting_structure": "a calculated one from the Open Quantum Materials Database"}, "values": {"band_gap_eV": 1.88, "gap_type": "indirect", "valence_top_at": "Γ", "conduction_bottom_at": "zone-boundary point k = (0.5, 0.5, 0)", "least_direct_gap_eV": 1.94, "least_direct_gap_at": "Γ", "band_gap_with_spin_orbit_eV": 1.84, "least_direct_gap_with_spin_orbit_eV": 1.91}, "ground_state": {"method": "r²SCAN", "program": "dft", "energy_above_hull_meV_per_atom": 30, "band_gap_eV": 1.45, "band_gap_with_spin_orbit_eV": 1.43, "magnetic_order": "none"}, "run_times": {"this_property": ["HSE06 single point with band energies, 2 runs (8 atoms): 9 s (3×3×3 k-mesh, bands at 1 k-point) and 16 s (75 k-points, bands at 3 k-points) on 16 vCPUs (AMD EPYC).", "HSE06+SOC single point with band energies (8 atoms, 3×3×3 k-mesh, bands at 1 k-point): 35 s on 16 vCPUs (AMD EPYC).", "Together these used 16 vCPU-minutes."]}}